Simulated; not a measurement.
{"formula": "Sr2Y2Ge2O", "space_group": "I4/mmm", "property": "electric field gradients and quadrupole couplings", "method": {"name": "r²SCAN", "program": "dft", "known_error": "In our tests on 74 crystals, 83 quadrupole couplings of various elements lay typically 10% from the measured ones, and within 25% four times in five, though small ones can be far off."}, "notes": ["The gradients are for atoms at rest. Vzz is the tensor's principal value of largest size. A coupling is the size of eQVzz/h, for the isotope's tabulated quadrupole moment Q (Stone, IAEA, INDC(NDS)-0833, 2021)."], "caution": "Some of these results are doubtful; see the notes after them.", "structure": {"cell": {"a": 4.645, "c": 16.532}, "sites": [["Sr", "4e", 0, 0, 0.1755], ["Y", "4c", 0, 0.5, 0], ["Ge", "4e", 0, 0, 0.3767], ["O", "2a", 0, 0, 0]], "relaxed_in": "r²SCAN", "starting_structure": "a guess, made by putting other elements into another crystal's structure, and relaxing or resizing it with learned potentials"}, "values": {"sites": {"Sr": {"Vzz_1e21_V_per_m2": 0.66, "asymmetry": 0.0, "isotope": "87Sr", "quadrupole_coupling_size_MHz": 4.87, "highest_NQR_line_MHz": 0.811}, "Y": {"Vzz_1e21_V_per_m2": -5.2, "asymmetry": 0.32}, "Ge": {"Vzz_1e21_V_per_m2": -2.52, "asymmetry": 0.0, "isotope": "73Ge", "quadrupole_coupling_size_MHz": 11.9, "highest_NQR_line_MHz": 1.99}, "O": {"Vzz_1e21_V_per_m2": 1.61, "asymmetry": 0.0, "Vzz_axis": "along c", "isotope": "17O", "quadrupole_coupling_size_MHz": 0.995, "highest_NQR_line_MHz": 0.298}}}, "ground_state": {"method": "r²SCAN", "program": "dft", "energy_above_hull_meV_per_atom": 0, "magnetic_order": "none"}, "notes_on_the_results": {"notes": ["By Löwdin's projections, O's p orbital along the axis of Vzz holds 1.65 electrons, and the two across it 1.66 each on average. These counts move charge from anions to cations, so they compare only between sites with like neighbours, and to about 0.03 electron. In our tests an imbalance of under 0.2 electron followed the gradient poorly.", "At Sr, Y and Ge, a coarser mesh of k-points may change the gradient by up to a quarter, or by 0.04 × 10²¹ V/m² where it is small.", "The remaining notes are on the crystal's structure and ground state.", "The ground state's bands, in r²SCAN, touch or overlap only slightly, and that functional can close a real gap."]}, "run_times": {"this_property": ["r²SCAN single point with electric field gradients (7 atoms, 2,352 k-points): 10 s on 16 vCPUs (AMD EPYC).", "r²SCAN single point with electric field gradients (7 atoms, 1,125 k-points): 16 s on 4 vCPUs (AMD EPYC).", "r²SCAN single point (7 atoms, 512 k-points): 17 s on 4 vCPUs (AMD EPYC).", "Together these used 4.9 vCPU-minutes."]}}